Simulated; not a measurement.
{"formula": "Ga4As3P", "space_group": "P-43m", "property": "surface energy and band edges", "of": {"face": "(1 0 0)", "terminations": ["half a plane of Ga, with AsP at 1.38 Å beneath it as cut", "half a plane of Ga, with 2 As at 1.43 Å beneath it as cut"]}, "method": {"name": "r²SCAN on a slab, with HSE06 for the band edges that are marked so", "program": "dft", "known_error": "In our tests on ten faces, ionisation energies were on average 0.4 eV off in HSE06 and 0.8 in r²SCAN, and up to 1.1 and 1.7 too low (MgO), and seven faces' affinities 0.3 and 0.4 eV off on average, and up to 0.9 and 1.2; the surface energy is untested."}, "notes": ["The band edges are the crystal's own, and leave out the face's states in the gap, which either side may hold.", "The cut leaves half of one plane on each side, and a face that ends in a whole plane can have very different values.", "The cut breaks 9.5 Ga–As (2.44 Å) and 3.2 Ga–P (2.39 Å) bonds per nm², for the two new faces together.", "The slab's two sides differ, so its energy and stress are their means, and any pair of numbers is in the order of the terminations.", "The slab is bare and stoichiometric. A learned potential (PET-OMat) chose its cut and starting positions, from which r²SCAN relaxed it, with its middle held. A reconstruction may have been missed.", "The remaining notes are on the crystal's structure and ground state.", "The gap in r²SCAN is typically 20 to 30% too narrow, by our tests."], "caution": "Some of these results are doubtful; see the notes after them.", "structure": {"cell": {"a": 5.611}, "sites": [["Ga", "4e", 0.2457, 0.2457, 0.2457], ["As", "3c", 0, 0.5, 0.5], ["P", "1a", 0, 0, 0]], "relaxed_in": "r²SCAN", "starting_structure": "an ordered model of a disordered alloy, made by putting other elements into a structure from the Materials Project or the Crystallography Open Database and relaxing it with the learned potential PET-OMat", "slab": {"atoms": 64, "thickness_A": 22.4, "surface_cell": {"a": 5.61, "b": 11.22, "gamma": 90.0}}}, "values": {"mean_surface_energy_J_per_m2": 1.03, "ionisation_energy_eV": [4.87, 4.81], "electron_affinity_eV": [3.59, 3.53], "ionisation_energy_hse06_eV": [5.03, 4.97], "electron_affinity_hse06_eV": [3.36, 3.3], "empty_surface_states_below_conduction_bottom_eV": 0.22, "mean_tensile_surface_stress_averaged_over_directions_N_per_m": 0.1, "outer_atoms_move_out_from_slab_middle_A": [{"Ga": -1.09}, {"Ga": -1.14}]}, "ground_state": {"method": "r²SCAN", "program": "dft", "energy_above_hull_meV_per_atom": 5, "magnetic_order": "none"}, "notes_on_the_results": {"notes": ["Relaxing moves Ga atoms by up to 1.1 Å, so the values are of a face that has rearranged, and may no longer end as it was cut.", "Another cut of this face gives 1.09 J/m²."]}, "run_times": {"this_property": ["The learned potential PET-OMat, first guess at the structure, which DFT may not use (8 atoms): 9 s on 4 vCPUs (Intel Xeon).", "The learned potential PET-OMat, screening and relaxations of candidate slabs, 3 runs (at most 128 atoms): from 71 s (1 face) to 2.3 min (9 faces) on 16 vCPUs, summing to 4.8 min.", "r²SCAN single point, 21 runs: from 16 s (48 atoms, 6 k-points, cell with vacuum) to 4.0 min (56 atoms, 50 k-points, cell with vacuum) on 16 vCPUs, summing to 25 min.", "r²SCAN single point, 7 runs: from 8 s (8 atoms, 80 k-points) to 86 s (8 atoms, 1,300 k-points) on 4 vCPUs (AMD EPYC), summing to 3.3 min.", "r²SCAN relaxation in a fixed cell, 10 runs (cell with vacuum): from 18 s (24 atoms, 9 k-points, 4 steps) to 2.6 min (112 atoms, 4 k-points, 6 steps) on 16 vCPUs (AMD EPYC), summing to 10 min.", "r²SCAN single point with band energies, 5 runs (cell with vacuum): from 67 s (40 atoms, 12 k-points, bands at 22 k-points) to 5.4 min (112 atoms, 9 k-points, bands at 12 k-points) on 16 vCPUs (AMD EPYC), summing to 12 min.", "r²SCAN single point with band energies, 2 runs (8 atoms, bands at 1 k-point): 5 s (54 k-points) and 6 s (5×5×5 k-mesh) on 4 vCPUs (AMD EPYC).", "HSE06 single point with band energies (8 atoms, 5×5×5 k-mesh, bands at 2 k-points): 26 s on 16 vCPUs (AMD EPYC).", "HSE06 single point, 4 runs (cell with vacuum): from 4.2 min (24 atoms, 6 k-points) to 75 min (48 atoms, 6 k-points) on 16 vCPUs, summing to 2.1 h.", "HSE06 single point (80 atoms, 4 k-points, cell with vacuum): 59 min on 32 vCPUs (AMD EPYC).", "Together these used 79 vCPU-hours.", "These runs were for 6 cuts of its faces together."]}}